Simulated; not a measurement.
{"formula": "PtAu2F8", "space_group": "P-1", "property": "magnetic ground state among collinear orders", "method": {"name": "r²SCAN+rVV10", "program": "dft", "known_error": "On insulators without a U in our tests, it told rightly whether a magnet has a net moment or is an antiferromagnet in 124 of 135, missed measured ordered moments by 0.4 μB on average, and gave an order to 9 of 22 that really have none. Its competing phases and elements may have used one too. Put on one zero, their energies agreed within 0.13 meV per atom in nine of ten, but about one magnetic run in fifty ended in another state."}, "notes": ["The values leave out spin–orbit coupling."], "caution": "Some of these results are doubtful; see the notes after them.", "values": {"magnetic_order": "none", "kind_of_order_is_decided_in_this_method": true, "net_moment_μB_per_formula_unit": 0.0}, "structure": {"cell": {"a": 5.386, "b": 5.648, "c": 6.161, "alpha": 82.35, "beta": 76.6, "gamma": 56.22}, "sites": [["Pt", "1a", 0, 0, 0], ["Au", "2i", 0.2531, 0.5163, 0.5904], ["F", "2i", 0.1634, 0.93, 0.2663], ["F", "2i", 0.2153, 0.4015, 0.32], ["F", "2i", 0.2862, 0.614, 0.8807], ["F", "2i", 0.2661, 0.1193, 0.8391]], "relaxed_in": "r²SCAN+rVV10", "starting_structure": "a calculated one from the Alexandria database"}, "ground_state": {"method": "r²SCAN+rVV10", "program": "dft", "energy_above_hull_meV_per_atom": 46}, "notes_on_the_results": {"notes": ["No moments survive from a start with parallel spins.", "In r²SCAN+rVV10, a gap as narrow as this crystal's is often half the real one, or less."]}}